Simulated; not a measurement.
{"formula": "C7H16NPSi", "space_group": "P2_1/m", "property": "lattice thermal conductivity", "of": {"temperature_K": 600}, "method": {"name": "the phonons' Boltzmann equation by relaxation times, with three-phonon and isotope scattering, and wave-like tunnelling between branches, on forces from r²SCAN+rVV10", "program": "The DFT code and phono3py 4.13, with our own scripts for the force constants", "known_error": "In our tests near 300 K, some in PBEsol, crystals that were too anharmonic for this method or had imaginary modes came out at 0.3 to 4 times the measured value."}, "notes": ["Hydrogen's zero-point motion is large, and its effect on the force constants is left out. An element's sites are numbered in the order in which the structure lists them.", "Wavevectors q are in the reciprocal axes of the conventional cell.", "The remaining notes are on the crystal's structure and ground state.", "In a crystal of molecules, the gap in r²SCAN+rVV10 was typically 35 to 45% narrower than by G₀W₀ in our tests."], "caution": "Some of these results are doubtful; see the notes after them.", "structure": {"cell": {"a": 7.105, "b": 9.715, "c": 7.958, "beta": 112.09}, "sites": [["N", "2e", 0.051, 0.25, 0.0957], ["H", "2e", 0.3664, 0.25, 0.1992], ["H", "2e", 0.796, 0.25, 0.4496], ["H", "4f", 0.1246, -0.0011, 0.3714], ["H", "4f", 0.1387, 0.1165, 0.8321], ["H", "4f", 0.2285, 0.0904, 0.5787], ["H", "4f", 0.2837, 0.6588, 0.7582], ["H", "4f", 0.2549, 0.0277, 0.0406], ["H", "4f", 0.3561, 0.0881, 0.4276], ["H", "4f", 0.4064, 0.1192, 0.9438], ["Si", "2e", 0.0642, 0.25, 0.3244], ["C", "2e", 0.2466, 0.25, 0.0638], ["C", "2e", 0.7982, 0.25, 0.3128], ["C", "2e", 0.8814, 0.25, 0.9538], ["C", "4f", 0.2056, 0.0923, 0.435], ["C", "4f", 0.263, 0.1198, 0.9648], ["P", "2e", 0.6801, 0.25, 0.7804]], "relaxed_in": "r²SCAN+rVV10", "starting_structure": "a measured one from the Crystallography Open Database"}, "values": {"conductivity_W_per_m_K": null}, "ground_state": {"method": "r²SCAN+rVV10", "program": "dft", "energy_above_hull_meV_per_atom": 166, "magnetic_order": "none"}, "notes_on_the_results": {"notes": ["The conductivity isn't settled, since the fitted force constants give imaginary phonons, among them one of 25i cm⁻¹ at q = (1/2, 0, 1/2) (in the Brillouin zone of P2_1/m), with 52% of its kinetic energy on C (36% on C5 and 11% on C4), 30% on H (11% on H7) and 14% on P, so the crystal may be unstable at 0 K in this method, though the error from the fit or the k-points can be as large in a soft mode.", "With the imaginary modes simply left out, phono3py gives 3.8 W/(m K) at 600 K, as a mean over directions, with principal values from 2.9 to 5.0. That is by relaxation times and tunnelling, and without four-phonon scattering. It may be far off, and counts as no value. In our test in DFT, five real crystals with modes of up to 110i cm⁻¹ came out at 0.3 to 1.9 times their measured conductivities.", "Its harmonic spectrum, by frozen waves, leaves it unsettled whether any mode is imaginary. The lowest came out at 25i cm⁻¹ at q = (1/4, 0, −1/2).", "The remaining notes are on the crystal's structure and ground state.", "Its volume ends 7% smaller than in the measured structure from which it began. The calculation leaves out thermal and zero-point expansion."]}, "run_times": {"this_property": ["Drawing of randomly displaced supercells: 10 s on 4 vCPUs (AMD EPYC).", "r²SCAN+rVV10 single point, 74 runs: from 8 s (156 atoms, 1 k-point) to 57 s (260 atoms, 4 k-points) on 16 vCPUs (Intel Xeon), summing to 21 min.", "r²SCAN DFPT permittivity and Born charges with their ground state (52 atoms, 20 k-points, further k-points of its own for the field's response): 22 s on 16 vCPUs (Intel Xeon).", "phono3py, harmonic phonons, after a fit of force constants to given forces (52 atoms, 75 q-points): 19 min on 16 vCPUs (AMD EPYC).", "phono3py, phonon Boltzmann transport by relaxation times with three-phonon scattering, after a fit of force constants to given forces (52 atoms, 75 q-points): 21 min on 16 vCPUs (AMD EPYC).", "Together these used 16 vCPU-hours."]}}